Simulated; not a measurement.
{"formula": "Rb3ScTa2O8", "space_group": "P-3m1", "property": "refractive index and optical absorption", "method": {"name": "r²SCAN by independent particles, moved to HSE06's gap, without excitons, local fields, phonons or spin–orbit coupling", "program": "dft", "known_error": "In our tests on 54 crystals with direct gaps over 1.2 eV, it missed the refractive index measured below the gap by 3% on average, while Abbe numbers were about a quarter too high, and absorption near the edge was often only half the measured."}, "notes": ["The onsets share the error of HSE06's gap. In our tests on 35 oxides of early transition metals to which it gave over 4 eV, HSE06's gap was always wider than the measured one, mostly an edge of absorption, by 1.0 eV on average.", "Coordinates of k are in the reciprocal axes of the conventional cell.", "The remaining notes are on the crystal's structure and ground state.", "In a wide-gap oxide of Ti, V, Nb, Ta, Mo or W, the gap in r²SCAN is typically 0 to 15% below the measured edge of absorption, by our tests."], "caution": "Some of these results are doubtful; see the notes after them.", "structure": {"cell": {"a": 6.037, "c": 7.853}, "sites": [["Rb", "1a", 0, 0, 0], ["Rb", "2d", "1/3", "2/3", 0.3071], ["Sc", "1b", 0, 0, 0.5], ["Ta", "2d", "1/3", "2/3", 0.74], ["O", "2d", "1/3", "2/3", 0.969], ["O", "6i", 0.1653, 0.8347, 0.6582]], "relaxed_in": "r²SCAN", "starting_structure": "a calculated one from the Alexandria database"}, "values": {"refractive_index_at_long_wavelengths": 1.77, "electronic_permittivity": 3.14, "refractive_index_at_589_nm": 1.8, "refractive_index_at_589_nm_by_polarisation": {"across c": 1.78, "along c": 1.83}, "birefringence_at_long_wavelengths": 0.043, "birefringence_at_589_nm": 0.045, "abbe_number": 44, "onset_of_direct_absorption_at_1_per_μm_eV": 6.02, "onset_above_band_gap_eV": 0.13, "onset_of_direct_absorption_at_10_per_μm_eV": 6.53, "direct_absorption_at_589_nm_per_μm": 0, "efficiency_of_an_ideal_solar_cell_0.5_μm_thick_by_direct_absorption_percent": 0.0}, "ground_state": {"method": "r²SCAN", "program": "dft", "energy_above_hull_meV_per_atom": 48, "magnetic_order": "none"}, "notes_on_the_results": {"notes": ["Every transition is moved up by 1.19 eV, which makes the least direct gap 6.02 eV, as in HSE06. The band gap in HSE06 is 5.89 eV, and without phonons nothing is absorbed between the two.", "The transition across r²SCAN's least direct gap, at a point near k = (0.03, 0, 0.06), is weak: its Kane energy 2|p|²/m is 0.54 eV, as a mean over polarisations (0.20 across c and 1.2 along c). Several states lie at each end, and the Kane energy is summed over those at one end. The first transition at that point whose mean Kane energy is 1 eV or more lies 0.52 eV higher.", "The polarisations' onsets lie close together: their spread, from where one reaches 1 per μm to where all do, is 0.04 eV.", "Up to 13 eV, the mean ε₂, smoothed by 0.1 eV, has peaks of 3.3 at 7.5 eV, 3.9 at 8.5 eV and 5.1 at 11.0 eV.", "Spin–orbit coupling, which is left out, narrows the least direct gap by 0.07 eV, and may move the onsets by as much."]}, "run_times": {"this_property": ["HSE06 single point with band energies (14 atoms, 18 k-points, bands at 3 k-points): 10 s on 16 vCPUs (Intel Xeon).", "r²SCAN single point with independent-particle optics (14 atoms, 100 k-points, 121 bands, k·p interpolation between the k-points): 78 s on 4 vCPUs (Intel Xeon).", "r²SCAN single point with independent-particle optics (14 atoms, 100 k-points, 1 k-point for the optics, 46 empty bands): 22 s on 4 vCPUs (Intel Xeon).", "Together these used 9.3 vCPU-minutes."]}}